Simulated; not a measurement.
{"material": "Cmcm Nb₂B₃(010) on Pm-3m NiAl(110)", "family": "joints between two conductors", "design": {"substrate": "NiAl", "film": "Nb2B3", "fit": 1}, "method": "One abrupt interface between two stoichiometric slabs in vacuum, at 0 K, with the film strained to the substrate. Each crystal was relaxed beforehand in r²SCAN+rVV10 in VASP. The learned potential PET-MAD ranked its faces and endings, and with D3 chose the arrangement, and but for a ferromagnet set the film's thinning and inner displacements and each slab's far face, which DFT holds as they are. r²SCAN+rVV10 in our DFT code (PAW, 480 eV, dipole correction) relaxed up to 6 Å on each side of the interface, and the same atoms of each slab alone, for up to three pairs of endings. The values are those of the pair with the highest work of separation less what its two cuts cost in the potential.", "check_against_measurements": {"summary": "The works were compared with published values for 30 pairs. The 6 pairs of solid elements, whose values rest on estimated surface energies, were 0.27 J/m² off (root mean square), but the 24 of a metal on a carbide, nitride or boride, mostly measured as liquid drops and then raised by 28% (the median by which the solid metals' calculated surface energies exceed their liquids' measured surface tensions), were 1.3 J/m² too high on average, and their differences hardly beat predicting none (1.15 against 1.26 J/m²). The work functions of 41 faces, nearly all of elements, were 0.31 eV off, and 0.11 eV too low on average. Works between other compounds, and the distance, are unchecked. About a fifth of the library was added after this comparison: most of its magnets, ordered alloys and semimetals, every crystal of over 24 atoms, and those with Pr, Nd or a noble gas.", "properties": {"work of separation": {"bar": "missed, with an error in a change of 1.18 J/m², against a bar of 0.45 and 1.44 for predicting no change", "least_change_taken_as_resolved": "1.45 J/m²"}, "contact potential": {"bar": "missed, with an error in a change of 0.41 eV, against a bar of 0.30 and 0.82 for predicting no change", "least_change_taken_as_resolved": "0.45 eV"}}}, "warnings": ["Nothing tests whether the two crystals would react, or whether this interface could be grown. Other faces, endings or oxygen contents can give very different values."], "substrate": {"formula": "NiAl", "space_group": "Pm-3m", "lattice_lengths_A": [2.857, 2.857, 2.857], "face": "(110)", "cells_in_the_ending": 1, "outer_planes_before_relaxing": "NiAl, NiAl at 2.0 Å", "bare_work_function_eV": 4.93}, "film": {"formula": "Nb2B3", "space_group": "Cmcm", "lattice_lengths_A": [3.302, 19.476, 3.123], "face": "(010)", "cells_in_the_ending": 1, "outer_planes_before_relaxing": "Nb, B at 0.7 Å, B at 1.7 Å, Nb at 2.6 Å", "bare_work_function_eV": 4.22}, "fit": "9 cells of Nb₂B₃(010) on 8 of NiAl(110), with [103] along [1-11], in 92.4 Å² and 276 atoms; the film is strained by −0.1% and −0.4% in the plane and +0.2% along its normal", "values": {"work_of_separation_J_per_m2": 3.65, "shortest_distance_across_A": 2.2, "contact_potential_eV": -0.71}, "standard_errors": {}, "definitions": {"work_of_separation_J_per_m2": "The energy to part the interface into two relaxed slabs, with the film still strained.", "shortest_distance_across_A": "The shortest distance between an atom of the substrate and one of the film.", "contact_potential_eV": "The film's work function less the substrate's, on the bare faces that join."}, "search": ["the learned potential PET-MAD, with D3's dispersion, relaxed 32 placings, and has a work of separation of 3.86 J/m² for this one", "NiAl ends, before relaxing and in one cell of its face, in NiAl, NiAl at 2.0 Å", "Nb₂B₃ ends, before relaxing and in one cell of its face, in Nb, B at 0.7 Å, B at 1.7 Å, Nb at 2.6 Å"], "other_endings": [], "bonding": "shortest distance across 2.20 Å (B–Ni, the film's atom first); contacts within 1.17 times their covalent radii and 0.7 Å of both atoms' shortest: B–Ni 1.1 per nm² at 2.20 Å, Nb–Ni 18.4 per nm² at 2.51–3.32 Å, Nb–Al 17.3 per nm² at 2.63–3.25 Å", "structure": {"cell_A": [[5.714, 8.082, 0.0], [-5.714, 8.082, 0.0], [0.0, 0.0, 43.2]], "symbols": "Ni Al Ni Al Ni Al Ni Al Ni Al Ni Al Ni Al Ni Al Ni Al Ni Al Ni Al Ni Al Ni Al Ni Al Ni Al Ni Al Ni Al Ni Al Ni Al Ni Al Ni Al Ni Al Ni Al Ni Al Ni Al Ni Al Ni Al Ni Al Ni Al Ni Al Ni Al Ni Al Ni Al Ni Al Ni Al Ni Al Ni Al Ni Al Ni Al Ni Al Ni Al Ni Al Ni Al Ni Al Ni Al Ni Al Ni Al Ni Al Nb B B Nb B B Nb B B Nb Nb B B Nb B B Nb B B Nb Nb B B Nb B B Nb B B Nb Nb B B Nb B B Nb B B Nb Nb B B Nb B B Nb B B Nb Nb B B Nb B B Nb B B Nb Nb B B Nb B B Nb B B Nb Nb B B Nb B B Nb B B Nb Nb B B Nb B B Nb B B Nb Nb B B Nb B B Nb B B Nb Nb B B Nb B B Nb B B Nb Nb B B Nb B B Nb B B Nb Nb B B Nb B B Nb B B Nb Nb B B Nb B B Nb B B Nb Nb B B Nb B B Nb B B Nb Nb B B Nb B B Nb B B Nb Nb B B Nb B B Nb B B Nb Nb B B Nb B B Nb B B Nb", "substrate_atoms": 96, "positions_from_the_learned_potential_A": [[-2.86, 6.06, 6.73], [-1.43, 4.04, 6.59], [2.86, 12.12, 8.7], [-1.43, 6.06, 8.65], [-2.86, 6.06, 10.67], [-1.43, 4.04, 10.68], [-2.82, 4.01, 12.72], [-1.42, 6.06, 12.7], [-2.82, 6.07, 14.67], [-1.44, 4.05, 14.82], [2.13, 12.06, 17.68], [-1.47, 5.93, 17.05], [-2.86, 10.1, 6.73], [-1.43, 8.09, 6.59], [-2.86, 8.08, 8.7], [-1.43, 10.1, 8.65], [-2.86, 10.1, 10.67], [-1.43, 8.08, 10.68], [-2.85, 8.08, 12.72], [-1.46, 10.11, 12.66], [-2.85, 10.08, 14.7], [-1.47, 8.07, 14.84], [-2.97, 8.11, 17.14], [-1.34, 10.07, 16.86], [0.0, 2.02, 6.73], [-4.29, 8.09, 6.59], [5.71, 8.08, 8.7], [1.43, 2.02, 8.65], [0.0, 2.02, 10.67], [-4.29, 8.08, 10.68], [-5.68, 8.07, 12.69], [1.42, 2.02, 12.71], [-0.01, 2.06, 14.75], [-4.26, 8.09, 14.77], [5.64, 8.08, 16.68], [-4.27, 10.12, 16.7], [0.0, 6.06, 6.73], [1.43, 4.04, 6.59], [-0.0, 4.04, 8.7], [1.43, 6.06, 8.65], [0.0, 6.06, 10.67], [1.43, 4.04, 10.68], [0.0, 4.05, 12.71], [1.39, 6.07, 12.7], [-0.08, 6.07, 14.8], [1.44, 4.05, 14.74], [0.11, 4.05, 16.78], [1.54, 6.13, 16.64], [0.0, 10.1, 6.73], [1.43, 8.09, 6.59], [-0.0, 8.08, 8.7], [1.43, 10.1, 8.65], [0.0, 10.1, 10.67], [1.43, 8.08, 10.68], [-0.04, 8.1, 12.7], [1.42, 10.1, 12.67], [-0.08, 10.12, 14.63], [1.41, 8.08, 14.65], [0.08, 8.07, 16.73], [1.42, 10.11, 16.44], [0.0, 14.14, 6.73], [1.43, 12.13, 6.59], [-0.0, 12.12, 8.7], [1.43, 14.14, 8.65], [0.0, 14.14, 10.67], [1.43, 12.12, 10.68], [0.0, 12.13, 12.67], [-4.25, 6.05, 12.68], [0.04, 14.16, 14.63], [1.48, 12.12, 14.69], [-0.09, 12.07, 16.48], [1.37, 14.11, 16.62], [2.86, 6.06, 6.73], [-1.43, 12.13, 6.59], [2.86, 4.04, 8.7], [4.28, 6.06, 8.65], [2.86, 6.06, 10.67], [-1.43, 12.12, 10.68], [2.82, 4.06, 12.68], [-1.42, 14.14, 12.66], [2.86, 6.07, 14.63], [-1.49, 12.13, 14.64], [-2.79, 12.16, 16.83], [-1.38, 14.13, 16.62], [2.86, 10.1, 6.73], [4.29, 8.09, 6.59], [2.86, 8.08, 8.7], [4.28, 10.1, 8.65], [2.86, 10.1, 10.67], [4.29, 8.08, 10.68], [2.86, 8.07, 12.67], [-1.39, 2.01, 12.66], [2.92, 10.06, 14.6], [4.31, 8.08, 14.65], [2.89, 8.15, 16.59], [4.19, 10.15, 16.84], [-0.63, 10.28, 36.61], [-0.94, 8.03, 35.91], [0.33, 8.93, 34.97], [-1.9, 9.38, 34.05], [0.32, 8.93, 33.17], [-0.95, 8.03, 32.27], [-0.63, 10.28, 31.4], [-0.95, 8.04, 30.48], [0.32, 8.94, 29.52], [-1.9, 9.38, 28.79], [0.32, 8.94, 26.93], [-1.9, 9.38, 26.21], [-0.63, 10.28, 25.24], [-0.94, 8.04, 24.33], [-0.63, 10.29, 23.45], [-1.89, 9.39, 22.56], [-1.58, 11.63, 21.65], [-1.9, 9.39, 20.75], [-0.63, 10.28, 19.82], [-2.9, 10.71, 19.06], [1.28, 7.59, 36.61], [0.96, 5.34, 35.91], [2.23, 6.24, 34.97], [0.01, 6.69, 34.05], [2.23, 6.24, 33.17], [0.96, 5.34, 32.27], [1.28, 7.59, 31.4], [0.96, 5.34, 30.48], [2.23, 6.24, 29.52], [0.01, 6.69, 28.79], [2.23, 6.24, 26.93], [0.01, 6.69, 26.21], [1.28, 7.59, 25.24], [0.96, 5.34, 24.33], [1.28, 7.59, 23.45], [0.01, 6.69, 22.56], [0.33, 8.94, 21.66], [0.0, 6.69, 20.76], [1.28, 7.57, 19.88], [-0.95, 8.06, 19.05], [3.18, 4.89, 36.61], [-2.85, 10.73, 35.91], [-1.58, 11.63, 34.97], [1.91, 3.99, 34.05], [-1.58, 11.63, 33.17], [-2.85, 10.73, 32.27], [3.18, 4.89, 31.4], [-2.85, 10.73, 30.48], [-1.58, 11.63, 29.52], [1.91, 4.0, 28.79], [-1.58, 11.63, 26.93], [1.91, 4.0, 26.21], [3.18, 4.89, 25.24], [-2.85, 10.73, 24.33], [3.19, 4.89, 23.45], [1.92, 3.99, 22.57], [2.24, 6.23, 21.67], [1.92, 3.99, 20.77], [3.17, 4.89, 19.85], [0.93, 5.3, 19.08], [-3.17, 8.48, 36.61], [-3.48, 6.24, 35.91], [-2.21, 7.14, 34.97], [-4.44, 7.59, 34.05], [-2.22, 7.14, 33.17], [-3.49, 6.24, 32.27], [-3.17, 8.49, 31.4], [-3.48, 6.24, 30.48], [-2.22, 7.14, 29.52], [-4.44, 7.59, 28.79], [-2.22, 7.14, 26.93], [-4.44, 7.59, 26.21], [-3.17, 8.49, 25.24], [-3.48, 6.24, 24.33], [-3.17, 8.48, 23.46], [-4.44, 7.58, 22.56], [-4.12, 9.82, 21.68], [-4.45, 7.6, 20.76], [-3.18, 8.49, 19.86], [0.34, 0.86, 19.03], [-1.26, 5.79, 36.61], [-1.58, 3.54, 35.91], [-0.31, 4.44, 34.97], [-2.53, 4.89, 34.05], [-0.31, 4.44, 33.17], [-1.58, 3.55, 32.27], [-1.26, 5.79, 31.4], [-1.58, 3.55, 30.48], [-0.31, 4.45, 29.52], [-2.53, 4.89, 28.79], [-0.31, 4.45, 26.93], [-2.53, 4.89, 26.21], [-1.26, 5.79, 25.24], [-1.58, 3.55, 24.33], [-1.27, 5.79, 23.45], [-2.54, 4.89, 22.55], [-2.22, 7.15, 21.67], [-2.52, 4.89, 20.76], [-1.26, 5.82, 19.85], [-3.46, 6.27, 19.12], [0.64, 3.1, 36.61], [0.33, 0.85, 35.91], [-4.12, 9.83, 34.97], [-0.63, 2.2, 34.05], [-4.12, 9.83, 33.17], [0.32, 0.85, 32.27], [0.64, 3.1, 31.4], [0.32, 0.85, 30.48], [-4.12, 9.83, 29.52], [-0.63, 2.2, 28.79], [-4.12, 9.83, 26.93], [-0.63, 2.2, 26.21], [0.64, 3.1, 25.24], [0.33, 0.85, 24.33], [0.64, 3.09, 23.46], [-0.63, 2.2, 22.56], [-0.3, 4.45, 21.68], [-0.62, 2.2, 20.76], [0.65, 3.09, 19.91], [-1.52, 3.6, 19.08], [1.91, 12.08, 36.61], [1.6, 9.83, 35.91], [2.87, 10.73, 34.97], [0.64, 11.18, 34.05], [2.86, 10.73, 33.17], [1.59, 9.83, 32.27], [1.91, 12.08, 31.4], [1.59, 9.83, 30.48], [2.86, 10.73, 29.52], [0.64, 11.18, 28.79], [2.86, 10.73, 26.93], [0.64, 11.18, 26.21], [1.91, 12.08, 25.24], [1.6, 9.83, 24.33], [1.91, 12.07, 23.45], [0.64, 11.18, 22.54], [0.95, 13.42, 21.65], [0.64, 11.18, 20.69], [1.92, 12.07, 19.8], [-0.34, 12.54, 18.94], [3.82, 9.38, 36.61], [3.5, 7.14, 35.91], [4.77, 8.04, 34.97], [2.55, 8.48, 34.05], [4.77, 8.03, 33.17], [3.5, 7.14, 32.27], [3.82, 9.38, 31.4], [3.5, 7.14, 30.48], [4.77, 8.04, 29.52], [2.55, 8.49, 28.79], [4.77, 8.04, 26.93], [2.55, 8.49, 26.21], [3.82, 9.38, 25.24], [3.5, 7.14, 24.33], [3.81, 9.38, 23.45], [2.55, 8.48, 22.55], [2.86, 10.73, 21.65], [2.56, 8.46, 20.74], [3.83, 9.39, 19.86], [1.62, 9.75, 19.02], [0.01, 14.77, 36.61], [-0.31, 12.52, 35.91], [0.96, 13.42, 34.97], [-1.26, 13.87, 34.05], [0.96, 13.42, 33.17], [-0.31, 12.52, 32.27], [0.01, 14.77, 31.4], [-0.31, 12.53, 30.48], [0.96, 13.42, 29.52], [-1.26, 13.87, 28.79], [0.96, 13.42, 26.93], [-1.26, 13.87, 26.21], [0.01, 14.77, 25.24], [-0.31, 12.53, 24.33], [0.0, 14.77, 23.45], [-1.26, 13.87, 22.55], [4.77, 8.03, 21.66], [-1.27, 13.87, 20.72], [-0.0, 14.77, 19.86], [3.47, 7.15, 18.98]], "relaxed_positions_A": [[-2.86, 6.06, 6.73], [-1.43, 4.04, 6.59], [2.86, 12.12, 8.7], [-1.43, 6.06, 8.65], [-2.86, 6.06, 10.67], [-1.43, 4.04, 10.68], [-2.81, 4.0, 12.72], [-1.42, 6.06, 12.7], [-2.8, 6.06, 14.68], [-1.44, 4.03, 14.84], [2.19, 12.05, 17.62], [-1.45, 5.93, 17.06], [-2.86, 10.1, 6.73], [-1.43, 8.09, 6.59], [-2.86, 8.08, 8.7], [-1.43, 10.1, 8.65], [-2.86, 10.1, 10.67], [-1.43, 8.08, 10.68], [-2.84, 8.08, 12.73], [-1.46, 10.11, 12.66], [-2.83, 10.07, 14.73], [-1.45, 8.06, 14.89], [-3.03, 8.09, 17.16], [-1.32, 10.01, 16.87], [0.0, 2.02, 6.73], [-4.29, 8.09, 6.59], [5.71, 8.08, 8.7], [1.43, 2.02, 8.65], [0.0, 2.02, 10.67], [-4.29, 8.08, 10.68], [-5.66, 8.08, 12.71], [1.43, 2.02, 12.72], [-0.03, 2.04, 14.76], [-4.24, 8.07, 14.77], [5.65, 8.05, 16.69], [-4.27, 10.09, 16.69], [0.0, 6.06, 6.73], [1.43, 4.04, 6.59], [-0.0, 4.04, 8.7], [1.43, 6.06, 8.65], [0.0, 6.06, 10.67], [1.43, 4.04, 10.68], [-0.0, 4.04, 12.72], [1.39, 6.07, 12.7], [-0.08, 6.06, 14.8], [1.44, 4.03, 14.74], [0.14, 4.01, 16.82], [1.56, 6.07, 16.61], [0.0, 10.1, 6.73], [1.43, 8.09, 6.59], [-0.0, 8.08, 8.7], [1.43, 10.1, 8.65], [0.0, 10.1, 10.67], [1.43, 8.08, 10.68], [-0.05, 8.11, 12.72], [1.42, 10.1, 12.68], [-0.08, 10.1, 14.63], [1.41, 8.06, 14.65], [0.19, 8.01, 16.82], [1.43, 10.09, 16.44], [0.0, 14.14, 6.73], [1.43, 12.13, 6.59], [-0.0, 12.12, 8.7], [1.43, 14.14, 8.65], [0.0, 14.14, 10.67], [1.43, 12.12, 10.68], [0.01, 12.14, 12.69], [-4.25, 6.05, 12.68], [0.05, 14.13, 14.64], [1.49, 12.11, 14.7], [-0.09, 12.05, 16.52], [1.38, 14.09, 16.62], [2.86, 6.06, 6.73], [-1.43, 12.13, 6.59], [2.86, 4.04, 8.7], [4.28, 6.06, 8.65], [2.86, 6.06, 10.67], [-1.43, 12.12, 10.68], [2.82, 4.06, 12.67], [-1.42, 14.15, 12.66], [2.86, 6.05, 14.64], [-1.48, 12.12, 14.64], [-2.79, 12.1, 16.8], [-1.39, 14.1, 16.63], [2.86, 10.1, 6.73], [4.29, 8.09, 6.59], [2.86, 8.08, 8.7], [4.28, 10.1, 8.65], [2.86, 10.1, 10.67], [4.29, 8.08, 10.68], [2.86, 8.07, 12.68], [-1.39, 2.0, 12.66], [2.94, 10.05, 14.61], [4.32, 8.06, 14.66], [2.91, 8.11, 16.62], [4.19, 10.13, 16.86], [-0.65, 10.3, 36.67], [-0.96, 8.06, 35.97], [0.31, 8.95, 35.03], [-1.92, 9.4, 34.11], [0.31, 8.95, 33.23], [-0.96, 8.06, 32.33], [-0.65, 10.3, 31.45], [-0.96, 8.06, 30.54], [0.3, 8.96, 29.58], [-1.92, 9.41, 28.85], [0.3, 8.96, 26.99], [-1.92, 9.41, 26.26], [-0.65, 10.3, 25.3], [-0.96, 8.06, 24.38], [-0.64, 10.31, 23.49], [-1.91, 9.41, 22.6], [-1.6, 11.65, 21.68], [-1.92, 9.41, 20.77], [-0.65, 10.31, 19.86], [-2.91, 10.72, 19.07], [1.26, 7.61, 36.67], [0.94, 5.36, 35.97], [2.21, 6.26, 35.03], [-0.01, 6.71, 34.11], [2.21, 6.26, 33.23], [0.94, 5.36, 32.33], [1.26, 7.61, 31.45], [0.94, 5.36, 30.54], [2.21, 6.26, 29.58], [-0.01, 6.71, 28.85], [2.21, 6.26, 26.99], [-0.01, 6.71, 26.26], [1.26, 7.61, 25.3], [0.94, 5.36, 24.38], [1.26, 7.61, 23.49], [-0.01, 6.71, 22.61], [0.31, 8.96, 21.69], [-0.02, 6.72, 20.77], [1.26, 7.59, 19.89], [-0.99, 8.08, 19.09], [3.16, 4.91, 36.67], [-2.87, 10.75, 35.97], [-1.6, 11.65, 35.03], [1.89, 4.02, 34.11], [-1.6, 11.65, 33.23], [-2.87, 10.75, 32.33], [3.16, 4.91, 31.45], [-2.87, 10.75, 30.54], [-1.6, 11.65, 29.58], [1.89, 4.02, 28.85], [-1.6, 11.65, 26.99], [1.89, 4.02, 26.26], [3.16, 4.91, 25.3], [-2.87, 10.75, 24.38], [3.17, 4.91, 23.49], [1.9, 4.01, 22.6], [2.21, 6.26, 21.7], [1.91, 4.01, 20.77], [3.16, 4.91, 19.87], [0.91, 5.34, 19.09], [-3.19, 8.51, 36.67], [-3.5, 6.26, 35.97], [-2.23, 7.16, 35.03], [-4.46, 7.61, 34.11], [-2.23, 7.16, 33.23], [-3.5, 6.26, 32.33], [-3.19, 8.51, 31.45], [-3.5, 6.26, 30.54], [-2.24, 7.16, 29.58], [-4.46, 7.61, 28.85], [-2.23, 7.16, 26.99], [-4.46, 7.61, 26.26], [-3.19, 8.51, 25.3], [-3.5, 6.26, 24.38], [-3.18, 8.51, 23.49], [-4.46, 7.61, 22.6], [-4.14, 9.85, 21.72], [-4.47, 7.62, 20.77], [-3.2, 8.52, 19.9], [0.31, 0.9, 19.04], [-1.28, 5.81, 36.67], [-1.6, 3.57, 35.97], [-0.33, 4.46, 35.03], [-2.55, 4.91, 34.11], [-0.33, 4.46, 33.23], [-1.6, 3.57, 32.33], [-1.28, 5.81, 31.45], [-1.6, 3.57, 30.54], [-0.33, 4.47, 29.58], [-2.55, 4.92, 28.85], [-0.33, 4.47, 26.99], [-2.55, 4.92, 26.26], [-1.28, 5.81, 25.3], [-1.6, 3.57, 24.38], [-1.28, 5.81, 23.49], [-2.55, 4.91, 22.6], [-2.24, 7.17, 21.71], [-2.55, 4.91, 20.78], [-1.28, 5.84, 19.89], [-3.48, 6.28, 19.14], [0.62, 3.12, 36.67], [0.31, 0.87, 35.97], [-4.14, 9.85, 35.03], [-0.65, 2.22, 34.11], [-4.14, 9.85, 33.23], [0.3, 0.87, 32.33], [0.62, 3.12, 31.45], [0.31, 0.87, 30.54], [-4.14, 9.85, 29.58], [-0.65, 2.22, 28.85], [-4.14, 9.85, 26.99], [-0.65, 2.22, 26.26], [0.62, 3.12, 25.3], [0.31, 0.87, 24.38], [0.62, 3.12, 23.49], [-0.65, 2.22, 22.6], [-0.32, 4.47, 21.71], [-0.64, 2.22, 20.78], [0.64, 3.11, 19.92], [-1.54, 3.62, 19.12], [1.89, 12.1, 36.67], [1.58, 9.85, 35.97], [2.85, 10.75, 35.03], [0.62, 11.2, 34.11], [2.84, 10.75, 33.23], [1.57, 9.85, 32.33], [1.89, 12.1, 31.45], [1.58, 9.85, 30.54], [2.84, 10.75, 29.58], [0.62, 11.2, 28.85], [2.84, 10.75, 26.99], [0.62, 11.2, 26.26], [1.89, 12.1, 25.3], [1.58, 9.85, 24.38], [1.89, 12.1, 23.49], [0.63, 11.2, 22.58], [0.93, 13.44, 21.69], [0.62, 11.2, 20.71], [1.9, 12.08, 19.81], [-0.34, 12.58, 18.97], [3.8, 9.4, 36.67], [3.48, 7.16, 35.97], [4.75, 8.06, 35.03], [2.53, 8.51, 34.11], [4.75, 8.06, 33.23], [3.48, 7.16, 32.33], [3.8, 9.4, 31.45], [3.48, 7.16, 30.54], [4.75, 8.06, 29.58], [2.53, 8.51, 28.85], [4.75, 8.06, 26.99], [2.53, 8.51, 26.26], [3.8, 9.4, 25.3], [3.48, 7.16, 24.38], [3.8, 9.4, 23.49], [2.53, 8.51, 22.59], [2.84, 10.75, 21.69], [2.54, 8.49, 20.75], [3.8, 9.41, 19.88], [1.58, 9.78, 19.04], [-0.01, 14.79, 36.67], [-0.33, 12.54, 35.97], [0.94, 13.44, 35.03], [-1.28, 13.89, 34.11], [0.94, 13.44, 33.23], [-0.33, 12.55, 32.33], [-0.01, 14.79, 31.45], [-0.33, 12.55, 30.54], [0.94, 13.45, 29.58], [-1.28, 13.9, 28.85], [0.94, 13.45, 26.99], [-1.28, 13.9, 26.26], [-0.01, 14.79, 25.3], [-0.33, 12.55, 24.38], [-0.01, 14.79, 23.48], [-1.28, 13.89, 22.59], [4.75, 8.06, 21.69], [-1.29, 13.9, 20.74], [-0.02, 14.79, 19.88], [3.46, 7.16, 19.01]], "largest_force_eV_per_A": 0.051}, "run_times": ["structure search with the learned potential PET-MAD and D3 (276 atoms): 427 s on 16 vCPUs (AMD EPYC).", "r²SCAN+rVV10 relaxation of a slab in our DFT code, 2 runs (96 to 276 atoms): 63 to 956 s each on 16 vCPUs (AMD EPYC, Intel Xeon).", "r²SCAN+rVV10 single point of a slab in our DFT code (276 atoms): 767 s on 60 vCPUs (AMD EPYC).", "r²SCAN+rVV10 single point of a slab in our DFT code (96 atoms): 54 s on 16 vCPUs (AMD EPYC).", "r²SCAN+rVV10 relaxation of a slab in our DFT code (180 atoms): 598 s on 16 vCPUs (AMD EPYC).", "r²SCAN+rVV10 single point of a slab in our DFT code (180 atoms): 712 s on 16 vCPUs (AMD EPYC)."]}